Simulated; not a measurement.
{"what": "The passage of one Li atom through monolayer 1H-WS₂ with O in place of one S of the upper face.", "series": ["Metals through monolayer 1H-WS₂ with O in place of one S of the upper face (the metal changes)", "Li through openings in monolayer 1H-WS₂ (the opening changes)", "Li through sheets with O in place of one chalcogen of the upper face (the sheet changes)"], "method": "Plane-wave PAW DFT in our DFT code, with a smooth cutoff about 540 eV, Gaussian smearing of 0.01 eV, a dipole correction and a search for lower electronic states at each minimum and top. Structures, and every value that names no other method, are from r²SCAN+rVV10 on Γ alone, at its own lattice constant. The values of HSE06+rVV10, rev-vdW-DF2, RPBE are single points at those structures, and not their own minima or saddles. HSE06's rVV10 has our DFT code's own fitted damping. RPBE has no dispersion. Each value under energies includes the change that r²SCAN+rVV10 gave on a Γ-centred 3×3 k-mesh. The periodic cell is neutral, with one guest, and the sheet free-standing, with no substrate, metal film or field. Energies are static, with no zero-point or thermal terms, and with collinear spin and no spin–orbit coupling.", "search": "The learned potential PET-MAD-S 1.6 proposed the structures: it dropped the atom on up to ten spots of each face (or of one, where they're alike) and put it at 16 random places in the sheet, all within 2.4 Å of the defect's middle, and relaxed 14 ways through, of which 1 had its minima relaxed in DFT. The minima and tops given here were then relaxed in r²SCAN+rVV10, with every atom free and the cell fixed, the tops by a climbing elastic band. The atom was also dropped into the widest channel in r²SCAN+rVV10 itself. The path is the lowest over all those hops, which may be joined through copies by symmetry. Hops that looked far lower than the highest weren't climbed. No path was tried on which the atom stays behind in place of one of the sheet's, so a lower route may exist. The landings and the path were chosen on the coarser k-mesh. In choosing the deepest minimum, one more within 0.15 eV of the lowest was also compared on the finer one.", "lab_check": "The barriers are unchecked, as we found no measured one for a metal's passage through a known opening. Against related measurements, mostly on supported sheets or bulk crystals, r²SCAN+rVV10 missed two of our marks. Taking a top under the free atom's energy plus 0.3 eV as passable, it gave 4 of 5 reported outcomes (3 of them inferred with DFT's help), but not the only one that was blocked, Au at bilayer silica. For K on graphene it gave a binding 46% (0.46 eV) stronger, and a height just over 7% lower, than those on graphite, against marks of 25% and 7%. It met our marks on 6 bond lengths in graphene's holes (1.2% off on average; 4 are EXAFS fits of N-doped carbon powders) and on adatoms' sites and magnetism (5 of 6 right, but not Co's site).", "known_errors": "The search can miss a lower path or minimum. A second one, with other random starts and twice the effort, moved 5 of 58 random cases' barriers by over 0.1 eV: one down by 0.4 eV (53%), and four up by 8 to 14%. Another learned potential led DFT to a barrier over 0.1 eV lower in 2 of 27 (by 4 to 5%), and to such a deeper minimum in 1 of 28 (by 7% of its binding). Cells about twice as large moved 10 barriers by 0.05 eV on average (1.5% of their mean, but 45% of the smallest), and their binding energies by up to 7%, though the cases that depend most on the k-mesh weren't among them. In 4 cases VASP, on the same structures, differed by up to 0.02 eV in the barrier (at most 8%) and up to 0.13 eV in the binding energy (29% of that one).", "definitions": "A minimum counts if the guest has pulled none of the sheet's atoms from its place and lies within 3.2 Å of the defect's axis, or else only where no other was found. A landing is the lowest such one that an atom dropped from that side relaxed into, which can lie within the sheet, or at which the proposed paths stopped at over 2.1 Å from the middle on that side, if the way from there has the same top. A barrier is the path's top over that landing, so it leaves out the energy to get away again afterwards. The binding energy is the free atom's and the empty sheet's, less that of the deepest minimum that counts, which needn't lie on the path. A height is over the sheet's middle plane, as that lies about the atom. The solid metal is bcc Li.", "empty_sheet": {"cell": "W27S53O1", "unstrained_lattice_constant_A": 3.17, "faces_are_alike": false, "widest_straight_channel_radius_to_the_nuclei_A": 1.78, "cell_moment_muB": {"r²SCAN+rVV10": 0.0, "HSE06+rVV10": 0.0, "rev-vdW-DF2": 0.0, "RPBE": 0.0}, "highest_filled_and_lowest_empty_level_from_the_upper_vacuum_eV": {"r²SCAN+rVV10": [-5.95, -4.04], "HSE06+rVV10": [-6.23, -3.89]}, "about": "This is the lowest form that was found from starts near the plain cut. One whose atoms have hopped to other sites could be lower.", "largest_move_as_the_opening_relaxed_A": 0.17}, "free_atom_moment_muB": {"r²SCAN+rVV10": 1.0, "HSE06+rVV10": 1.0, "rev-vdW-DF2": 1.0, "RPBE": 1.0}, "energies": {"barrier_from_above_eV": {"r²SCAN+rVV10": 5.4, "HSE06+rVV10": 5.23, "rev-vdW-DF2": 5.47, "RPBE": 5.36}, "barrier_from_below_eV": {"r²SCAN+rVV10": 5.01, "HSE06+rVV10": 4.84, "rev-vdW-DF2": 5.09, "RPBE": 5.03}, "binding_energy_eV": {"r²SCAN+rVV10": 1.84, "HSE06+rVV10": 1.81, "rev-vdW-DF2": 1.67, "RPBE": 1.29}, "top_over_the_free_atom_eV": {"r²SCAN+rVV10": 3.56, "HSE06+rVV10": 3.41, "rev-vdW-DF2": 3.8, "RPBE": 4.07}, "deepest_minimum_over_the_solid_metal_eV": {"r²SCAN+rVV10": -0.22}, "top_over_the_solid_metal_eV": {"r²SCAN+rVV10": 5.18}, "deepest_minimum_over_an_adatom_on_the_perfect_sheet_eV": {"r²SCAN+rVV10": -0.39, "HSE06+rVV10": -0.39, "rev-vdW-DF2": -0.38, "RPBE": -0.34}, "top_over_an_adatom_on_the_perfect_sheet_eV": {"r²SCAN+rVV10": 5.01, "HSE06+rVV10": 4.84, "rev-vdW-DF2": 5.09, "RPBE": 5.02}}, "agreement": {"barrier_from_above": "The 4 functionals span 0.24 eV (4% of r²SCAN+rVV10's value), and agree on the sign.", "binding_energy": "The 4 functionals span 0.55 eV (30% of r²SCAN+rVV10's value), and agree on the sign.", "top_over_the_free_atom": "The 4 functionals span 0.66 eV (19% of r²SCAN+rVV10's value), and agree on the sign."}, "rates": {"about": "log₁₀ of the passages a second of an atom at the upper landing, by Arrhenius's law with an assumed, and not calculated, attempt frequency of 10¹³ per second. It leaves out getting away on the far side, and the atom's leaving by easier ways.", "at_100_C": {"r²SCAN+rVV10": -59.9, "HSE06+rVV10": -57.6, "rev-vdW-DF2": -60.9, "RPBE": -59.4, "spread_in_decades": 3.2}, "at_400_C": {"r²SCAN+rVV10": -27.4, "HSE06+rVV10": -26.2, "rev-vdW-DF2": -28.0, "RPBE": -27.1, "spread_in_decades": 1.8}}, "landing_from_above": {"height_A": 2.67, "nearest_neighbours_A": {"O": [1.86], "W": [2.83]}, "guest_hirshfeld_moment_muB": 0.0, "guest_bader_charge_e": 0.92, "largest_move_of_a_sheet_atom_A": 0.04, "cell_moment_muB": {"r²SCAN+rVV10": 1.0, "HSE06+rVV10": 1.0, "rev-vdW-DF2": 1.0, "RPBE": 1.0}, "about_the_moments": "On the finer k-mesh r²SCAN+rVV10 gives the cell 0.56 μB, so these moments, and the splitting of any levels, come partly from the coarser one.", "highest_filled_and_lowest_empty_level_from_the_upper_vacuum_eV": {"r²SCAN+rVV10": [-3.72, -3.64], "HSE06+rVV10": [-3.77, -3.51]}}, "landing_from_below": {"height_A": -3.06, "nearest_neighbours_A": {"S": [2.38, 2.38, 2.39], "W": [3.04]}, "guest_hirshfeld_moment_muB": 0.0, "guest_bader_charge_e": 0.91, "largest_move_of_a_sheet_atom_A": 0.04, "cell_moment_muB": {"r²SCAN+rVV10": 1.0, "HSE06+rVV10": 1.0, "rev-vdW-DF2": 1.0, "RPBE": 1.0}, "about_the_moments": "On the finer k-mesh r²SCAN+rVV10 gives the cell 0.56 μB, so these moments, and the splitting of any levels, come partly from the coarser one.", "highest_filled_and_lowest_empty_level_from_the_upper_vacuum_eV": {"r²SCAN+rVV10": [-4.15, -4.07], "HSE06+rVV10": [-4.21, -3.93]}}, "top_of_the_path": {"height_A": -0.15, "nearest_neighbours_A": {"O": [2.02], "W": [2.13, 2.13, 2.2], "S": [2.29, 2.29, 2.31, 2.44, 2.44]}, "guest_hirshfeld_moment_muB": 0.03, "guest_bader_charge_e": 0.8, "largest_move_of_a_sheet_atom_A": 0.37, "cell_moment_muB": {"r²SCAN+rVV10": 1.0, "HSE06+rVV10": 1.0, "rev-vdW-DF2": 1.0, "RPBE": 1.0}, "highest_filled_and_lowest_empty_level_from_the_upper_vacuum_eV": {"r²SCAN+rVV10": [-5.66, -4.7], "HSE06+rVV10": [-6.04, -4.48]}, "energy_of_bending_the_sheet_alone_eV": 3.35}, "path": {"about": "From above to below, in r²SCAN+rVV10, without the finer mesh. Energies count from the landing from above, and the images' include the smearing's entropy.", "steps": [{"minimum_eV": 0.0, "height_A": 2.67, "nearest_neighbours_A": {"O": [1.86], "W": [2.83]}}, {"hop": "climbed", "top_eV": 5.5, "images_height_A": [2.67, 2.69, 2.69, 2.66, 1.29, -0.15, -1.75, -3.19, -3.06], "images_eV": [0.0, 0.02, 0.04, 0.03, 2.78, 5.5, 2.41, 0.56, 0.39], "images_cell_moment_muB": [1.0, 1.0, 1.0, 1.0, 1.0, 1.0, 1.0, 1.0, 1.0]}, {"minimum_eV": 0.39, "height_A": -3.06, "nearest_neighbours_A": {"S": [2.38, 2.38, 2.39], "W": [3.04]}}], "crosses_this_far_from_the_axis_A": 1.8}, "structures": {"about": "Cartesian positions in Å, from r²SCAN+rVV10, of the guest and of 24 of the sheet's atoms about its way.", "cell": [[14.265, 8.236, 0.0], [-14.265, 8.236, 0.0], [0.0, 0.0, 17.0]], "empty": ["W 3.15 -1.82 -0.02", "W 1.52 0.88 -0.08", "S 3.10 0.01 1.53", "S 3.17 0.01 -1.59", "W -1.52 0.88 -0.08", "O 0.00 0.00 1.01", "S 0.00 0.00 -1.73", "W -3.16 3.64 0.00", "S -1.55 2.68 1.53", "S -1.60 2.74 -1.59", "W 0.00 3.64 -0.02", "S 1.55 2.68 1.53", "S 1.60 2.74 -1.59", "S 0.00 5.46 1.56", "S 0.00 5.49 -1.56", "W 3.16 3.64 0.00", "W -3.15 -1.82 -0.02", "S -1.54 -2.68 1.53", "S -1.57 -2.75 -1.59", "W 0.00 -1.76 -0.08", "S 1.54 -2.68 1.53", "S 1.57 -2.75 -1.59", "S -3.10 0.01 1.53", "S -3.17 0.01 -1.59"], "landing_from_above": ["Li 0.85 0.50 2.61", "W 3.15 -1.84 -0.03", "W 1.54 0.89 -0.11", "S 3.10 -0.01 1.52", "S 3.19 0.00 -1.59", "W -1.54 0.89 -0.08", "O 0.01 0.00 1.03", "S -0.01 -0.01 -1.72", "W -3.17 3.65 0.01", "S -1.56 2.68 1.53", "S -1.60 2.74 -1.59", "W -0.01 3.65 -0.03", "S 1.55 2.69 1.52", "S 1.60 2.76 -1.59", "S 0.00 5.46 1.56", "S 0.00 5.50 -1.56", "W 3.18 3.65 0.00", "W -3.15 -1.82 -0.03", "S -1.55 -2.69 1.53", "S -1.58 -2.76 -1.59", "W 0.00 -1.78 -0.08", "S 1.55 -2.69 1.54", "S 1.57 -2.76 -1.59", "S -3.10 0.00 1.53", "S -3.18 0.01 -1.59"], "landing_from_below": ["Li 1.66 0.96 -3.12", "W 3.15 -1.84 -0.03", "W 1.52 0.88 -0.09", "S 3.10 0.01 1.51", "S 3.20 0.00 -1.59", "W -1.54 0.89 -0.09", "O -0.01 0.00 0.97", "S -0.03 -0.02 -1.75", "W -3.17 3.65 0.00", "S -1.56 2.68 1.53", "S -1.61 2.75 -1.60", "W -0.02 3.64 -0.03", "S 1.56 2.68 1.51", "S 1.60 2.77 -1.59", "S 0.00 5.46 1.56", "S -0.01 5.50 -1.56", "W 3.19 3.65 0.00", "W -3.15 -1.82 -0.03", "S -1.54 -2.68 1.53", "S -1.58 -2.77 -1.59", "W 0.00 -1.78 -0.09", "S 1.54 -2.69 1.53", "S 1.57 -2.77 -1.60", "S -3.09 0.01 1.53", "S -3.19 0.01 -1.59"], "top_of_the_path": ["Li 0.00 1.76 -0.22", "W 3.22 -1.85 -0.03", "W 1.84 0.70 -0.10", "S 3.25 -0.07 1.60", "S 3.35 -0.08 -1.69", "W -1.84 0.70 -0.10", "O 0.00 0.08 0.90", "S 0.00 0.01 -1.74", "W -3.18 3.65 0.00", "S -1.54 2.65 1.45", "S -1.60 2.74 -1.55", "W 0.00 3.95 -0.01", "S 1.54 2.65 1.45", "S 1.60 2.74 -1.55", "S 0.00 5.61 1.65", "S 0.00 5.65 -1.62", "W 3.18 3.65 0.00", "W -3.22 -1.85 -0.03", "S -1.55 -2.66 1.53", "S -1.58 -2.75 -1.59", "W 0.00 -1.74 -0.08", "S 1.55 -2.66 1.53", "S 1.58 -2.75 -1.59", "S -3.25 -0.07 1.60", "S -3.35 -0.08 -1.69"]}, "run_times": ["relaxation with r²SCAN+rVV10 in our DFT code (3 atoms): 5 s on 8 vCPUs (AMD EPYC).", "starting structures, relaxed by the learned potential PET-MAD-S 1.6 (81 atoms): 51 s on 4 vCPUs (AMD EPYC).", "r²SCAN+rVV10 relaxations in our DFT code, with searches for lower electronic states, 11 runs (81 to 82 atoms): 87 to 835 s each on 16 vCPUs (AMD EPYC).", "a search for resting places and paths, by the learned potential PET-MAD-S 1.6 (82 atoms): 963 s on 8 vCPUs (Intel Xeon).", "r²SCAN+rVV10 climbing elastic band in our DFT code, with a search for lower electronic states at its top (82 atoms): 1,070 s on 16 vCPUs (AMD EPYC).", "single points in our DFT code, with searches for lower electronic states, by r²SCAN+rVV10, rev-vdW-DF2, RPBE, 6 runs (1 to 82 atoms): 74 to 2,824 s each on 16 vCPUs (AMD EPYC, AMD EPYC 9755).", "HSE06+rVV10 single point in our DFT code, started from r²SCAN+rVV10's, with searches for lower electronic states, 5 runs (1 to 82 atoms): 17 to 79 s each on one H200.", "single points in our DFT code, with searches for lower electronic states, by r²SCAN+rVV10 (81 atoms): 201 s on 16 vCPUs (AMD EPYC).", "r²SCAN+rVV10 relaxation of the solid metal in our DFT code (1 atoms): 17 s on 8 vCPUs (AMD EPYC)."]}